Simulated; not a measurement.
{"formula": "BaAgP", "space_group": "Cmcm", "property": "band gap", "method": {"name": "HSE06, without phonons or spin–orbit coupling, but for the values that name the coupling", "program": "dft", "known_error": "In our tests on 80 compounds of Cu or Ag, HSE06 missed the measured gap by 0.35 eV on average, and was usually too narrow."}, "notes": ["Coordinates of k are in the reciprocal axes of the conventional cell."], "values": {"band_gap_eV": 0.65, "gap_type": "direct", "valence_top_at": "zone-boundary point k = (0, 1, 0)", "conduction_bottom_at": "zone-boundary point k = (0, 1, 0)", "least_direct_gap_eV": 0.65, "band_gap_with_spin_orbit_eV": 0.64}, "structure": {"cell": {"a": 6.38, "b": 8.108, "c": 6.297}, "sites": [["Ba", "4c", 0, 0.3605, 0.25], ["Ag", "4a", 0, 0, 0], ["P", "4c", 0, 0.7697, 0.25]], "relaxed_in": "r²SCAN+rVV10", "starting_structure": "a calculated one from the Alexandria database"}, "ground_state": {"method": "r²SCAN+rVV10", "program": "dft", "energy_above_hull_meV_per_atom": 94, "band_gap_eV": 0.32, "magnetic_order": "none"}, "notes_on_the_results": {"notes": ["The gap with spin–orbit coupling is HSE06's, less the 0.01 eV that the coupling takes from the gap in r²SCAN on this structure.", "The remaining notes are on the crystal's structure and ground state.", "The crystal lies 94 meV per atom above another structure of this formula, a measured one (COD 7209317) in space group P6_3/mmc."]}, "run_times": {"this_property": ["HSE06 single point with band energies (6 atoms, 108 k-points, bands at 2 k-points): 16 s on 16 vCPUs (Intel Xeon).", "r²SCAN single point, 2 runs (6 atoms): 9 s (60 k-points) and 20 s (216 k-points) on 4 vCPUs (Intel Xeon).", "r²SCAN single point with band energies, 2 runs (6 atoms, 144 k-points): 13 s (bands at 14 k-points) and 46 s (bands at 172 k-points) on 4 vCPUs (Intel Xeon).", "r²SCAN+SOC single point with band energies (6 atoms, 108 k-points, with a search for the band edges over many further k-points): 11 s on 16 vCPUs (Intel Xeon).", "Together these used 13 vCPU-minutes.", "Of these, the runs added for a study of the band edges with spin–orbit coupling (methods run: r²SCAN, r²SCAN+SOC) used 8.8 vCPU-minutes.", "A calculation may also rest on runs that weren't added for it."]}}